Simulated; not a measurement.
{"title": "F₂ breaking the Si–Si back bond of (*Si)₂SiBr₂, on Si(100)-(2×1), with one Br on each dimer atom (after 1 Br₂)", "sort": "cleavage of a back bond", "process": "chemical etching, by neutral molecules or atoms in a vacuum, with no ions, light or solvent", "equation": "(*Si)₂SiBr₂ + F₂(g) → (*Si)SiBr₂F + *SiF", "notation": "A star marks an atom that is bound to the rest of the solid, a dot a dangling bond, and (g) one molecule or atom in the gas.", "surface": "Si(100)-(2×1), with one Br on each dimer atom. The surface had already been through (*Si)₂(*SiBr)SiBr + Br₂(g) → (*Si)₂SiBr₂ + *SiBr₂. Each earlier step gave the lowest such product that a search found, whatever its barrier. Br82 also leans on Si49, at 2.5 Å, which the site's formula leaves out.", "molecules": ["F₂, fluorine"], "series": [{"series": "A molecule breaks one of a surface atom's bonds (the proton's relay: none; the surface: Si(100)-(2×1), with one Br on each dimer atom; the site: 1; the bond: to *Si (a back bond); the atom's end groups: Br₂; the atom's bonds to the solid: 2; the earlier steps: 1 × Br₂)", "what_changes": "the etchant", "here": "F₂"}, {"series": "A molecule breaks one of a surface atom's bonds (the etchant: F₂; the proton's relay: none; the atom's end groups: Br₂; the atom's bonds to the solid: 2; the earlier steps: 1 × Br₂; the kind of bond: one to the solid)", "what_changes": "the surface and its site", "here": "Si(100)-(2×1), with one Br on each dimer atom; site 1; (*Si)₂SiBr₂; bond to *Si (a back bond)"}, {"series": "A molecule breaks one of a surface atom's bonds (the etchant: F₂; the proton's relay: none; the surface: Si(100)-(2×1), with one Br on each dimer atom; the site: 1; the atom's end groups at first: Br; the kind of bond: one to the solid; the earlier steps' gas: Br₂)", "what_changes": "the number of earlier steps on that atom", "here": "1, (*Si)₂SiBr₂, bond to *Si (a back bond)"}], "method": {"slab": "The slab was cut from the bulk crystal, with 7 atomic layers and an H-capped back. The lowest 2 layers and their H are held. For this record DFT relaxed all but the 32 held atoms of the slab's 82 (Si₅₆H₁₆Br₁₀), in a periodic cell of 10.87 by 10.87 Å at 90° (1.18 nm²) that is 25 Å high. The cell's sides and the held atoms' places were set beforehand, with our DFT code, another plane-wave PAW code.", "dft": "Plane-wave PAW DFT in VASP 6.6.1, with a cutoff of 500 eV, a 2×2 mesh of k-points shifted from Γ by 0.5 and 0.5 of a step, Gaussian smearing of 0.01 eV and a dipole correction. Each gas is one molecule in a box, at the same cutoff. The PAW datasets are VASP's Br_GW, F_GW_new, H_GW and Si, whose projectors are applied in real space on slabs. Structures were converged on r²SCAN+rVV10's own forces, to 0.03 eV/Å unless a doubt says otherwise, by our optimiser, in which a learned potential only chooses the next point. Each energy is then a single point from a fresh start, with its total moment held at a whole number. Where a closed shell on a slab had orbitals that polarise easily, or a narrow gap, a start with opposed moments was tried too, and a triplet if that won, if the gap was narrow or, in r²SCAN+rVV10, if one atom had filled and empty levels close together. A molecule with a small gap was tried at other total moments. Other methods began from r²SCAN+rVV10's moments, and on a slab kept an open shell's total. The lowest state is given, and that search can miss a lower one. The values in HSE06-D3(BJ), rev-vdW-DF2 and RPBE are such single points on r²SCAN+rVV10's structures, and not those methods' own minima or saddles. RPBE has no dispersion term, so can put a state that dispersion binds, as it does a large adsorbed molecule, far too high. Short launches in RPBE start each run, seed its spins, and print the charges of r²SCAN+rVV10's orbitals, which they then hold still. Their energies and forces, of which VASP can warn, aren't used. HSE06's exact exchange is on VASP's coarser grid (PRECFOCK = Fast), which by an estimate puts about 1% of such cases off by 0.02 to 0.05 eV, or over 10% of a small value.", "search": "Paths were searched with the potential PET-MAD (PET-MAD-S 1.6, learned from r²SCAN without spin), with D3(BJ) added. From 2 choices of reacting atoms it relaxed 80 poses with the bonds half made, tried to climb from 16 of them to saddles, and drove the bonds from 26 other starts, and found 0 paths. A path, or another reaction altogether, may exist. Beside those counts, a second search from 35 new starts, with another learned potential, offered DFT no further path. Paths that begin after some other reaction were refused. That was so for 1 of the first search's tries, so another reaction may come first. Products with no other broken bond were also sought from every side of the bond. In a further try DFT led the etchant to the bond along 1 open line, which PET-MAD had helped to choose. On a line, one of the etchant's atoms was held near points 0.2 Å apart while the rest relaxed roughly, and was then let go. Saddles were sought freely from the humps of any line that ended as asked. Of 1 start, none gave the step's new bonds with no other change, and 1 took the etchant to another atom or bond.", "zero_point_terms": "They are harmonic, from the vibrations of 11 atoms at and around the reacting bonds, with all the others held. DFT's are from central differences of 0.03 Å, which soften the turning of an X–H, so that a free H₂'s or HF's reads up to about 200i cm⁻¹. "}, "known_errors": ["Where 17 saddles from the same search were set against experiments, mostly for small molecules on silicon and metals, r²SCAN+rVV10's energy from the gas was off by 0.38 eV on average (70% of their mean size), and too low in 16. Against seven measured activation energies of eliminations from silanes, halodisilanes and germanes in the gas, r²SCAN+rVV10 with zero-point terms was off by 0.18 eV on average (8%), and missed our mark on the changes between like reactions (0.28 eV off, or about 100% of their mean size). On those molecules ωB97M-V (7%) and CCSD(T) (5%) met our marks. The highest step of one atom's removal didn't predict the measured activation energies of eight whole etches of Si and SiO₂, and missed our mark. Three of those, all by halogens or their atoms, had a stage for which no path to a stable product was found, and the other five were off by 0.8 eV on average (about 80%). These checks, and any counts of repeated searches, are from calculations in our DFT code, another code. The quickest 26 of 28 steps that were searched afresh in both codes had the same sort of outcome, though in one a search found only a part of the path. Their r²SCAN+rVV10 barriers and other energies differed by a mean 0.018 eV (under 2%), and by at most 0.05 eV but for two reaction energies (0.13 and 0.28 eV), whose searches probably found different products. The other 2 weren't compared.", "In a random 44 steps with a whole barrier, a harder search from another seed moved that by a mean 0.04 eV (3%), and lowered no highest saddle by over 0.05 eV, but in two it found only a barrier 0.3 or 0.5 eV (5 or 48%) higher. Of eight with a partial or stray path, it lowered one by 1.05 eV (75% of those barriers' mean). Of 11 with no barrier, it gave a saddle in one. ", "Energies are electronic ones, extrapolated to no smearing, with no zero-point, thermal or entropy terms and no spin–orbit coupling. They hold for this slab and coverage, and the slab's size wasn't varied for this case.", "A surface that earlier steps prepared may not be in its lowest form. "], "doubts": ["In this step both of the molecule's halves form new bonds. A step in which one atom is taken and the rest escapes as a radical wasn't searched, and may be easier.", "Some of these results are doubtful; see the notes after them."], "reacting_bonds": {"mechanism_searched": "The reacting Si atom gains F, and the Si atom from which it parts gains F.", "where_the_product's_search_began": "directly", "bonds_to_form": ["Si49–F83", "Si48–F84"], "bonds_to_break": ["F83–F84", "Si49–Si48"]}, "outcome": "No path for this step was found, so the barrier is unknown. The search ended thus: “The search with the potential found no path.” The product is the lowest that a separate search with the potential found, relaxed by DFT.", "values": [{"quantity": "barrier", "definition": "No path was found.", "eV": null}, {"quantity": "reaction energy", "definition": "The energy of the surface after the step less that of the reactants apart. It's negative where the step releases energy.", "eV": {"r²SCAN+rVV10": -8.26, "HSE06-D3(BJ)": -7.89, "rev-vdW-DF2": -7.68, "RPBE": -6.99}, "agreement": "The slab's 3 methods with dispersion agree on the sign, and span 0.58 eV, or 7% of r²SCAN+rVV10's value. RPBE, without dispersion, has the same sign as r²SCAN+rVV10.", "zero_point_term_to_add_eV": {"r²SCAN+rVV10": 0.09}}], "states": {"about": "All of these are r²SCAN+rVV10's, unless a key names another method. An atom's number is its place in the cell, and a bonded neighbour is any atom within about 1.3 times the sum of the covalent radii, which at a saddle can be a mere contact. Energies count from the surface before the step, with any arriving gas far away. A slab's gap and edges are those of the whole thin slab at its k-points, surface states and underside included, so they aren't the material's own. Those points omit Γ, so they can overstate even the slab's gap, and serve only to compare states. Where a molecule has no bound empty level, its LUMO is a state of its box. The dipole is the whole cell's, and is positive where its positive end is on top. Bader's charges are left out where their basins were doubtful, and on a slab with covalent bonds between like atoms, where their signs can mislead. Hirshfeld's are on another scale, and are usually several times smaller. ", "in_order": [{"state": "the surface before the step", "is": "a minimum", "lengths_Å": {"Si49–Si48": 2.4}, "bonded_neighbours_Å": {"Si48": "Si36 2.35, Si56 2.37, Si33 2.39, Si49 2.40", "Si49": "Br81 2.32, Br73 2.36, Br82 2.53, Si48 2.40, Si41 2.44"}, "hirshfeld_charges_e": {"Si48": -0.03, "Si49": 0.15}, "gap_eV": {"r²SCAN+rVV10": 1.41, "HSE06-D3(BJ)": 1.85}, "band_edges_from_the_vacuum_eV": {"r²SCAN+rVV10": {"highest_filled": -5.82, "lowest_empty": -4.41}, "HSE06-D3(BJ)": {"highest_filled": -6.11, "lowest_empty": -4.26}}, "dipole_e_Å": -0.45}, {"state": "the arriving gas", "is": "a molecule of F₂", "lengths_Å": {"F83–F84": 1.4}, "bonded_neighbours_Å": {"F83": "F84 1.40", "F84": "F83 1.40"}, "hirshfeld_charges_e": {"F83": 0.0, "F84": 0.0}, "homo_lumo_gap_eV": {"r²SCAN+rVV10": 4.66, "HSE06-D3(BJ)": 7.13}}, {"state": "the surface after the step", "is": "a minimum", "energy_eV": -8.26, "lengths_Å": {"Si49–F83": 1.61, "Si48–F84": 1.64, "F83–F84": 4.16, "Si49–Si48": 4.09}, "bonded_neighbours_Å": {"Si48": "F84 1.64, Si36 2.33, Si33 2.35, Si56 2.35", "Si49": "F83 1.61, Br81 2.23, Br73 2.25, Si41 2.43", "F83": "Si49 1.61", "F84": "Si48 1.64"}, "hirshfeld_charges_e": {"Si48": 0.12, "Si49": 0.27, "F83": -0.17, "F84": -0.16}, "gap_eV": {"r²SCAN+rVV10": 1.62, "HSE06-D3(BJ)": 2.08}, "band_edges_from_the_vacuum_eV": {"r²SCAN+rVV10": {"highest_filled": -5.96, "lowest_empty": -4.34}, "HSE06-D3(BJ)": {"highest_filled": -6.28, "lowest_empty": -4.2}}, "dipole_e_Å": -0.47, "other_bonds_since_the_reactants": "Si49–Br82 parted"}]}, "structures": {"about": "Positions in Å of the reacting groups and the atoms that hold them, with the vacuum along +z. The minima and saddles are r²SCAN+rVV10's. The slab is periodic in its plane, so two bonded atoms may be printed a cell apart.", "the surface before the step": "Si33 0.01 5.40 12.49; Si36 2.73 2.76 12.22; Si41 4.03 6.78 13.87; Si48 1.45 3.99 13.77; Si49 2.51 5.51 15.29; Si56 0.58 2.12 14.95; Br73 0.29 5.49 16.08; Br81 3.11 6.61 17.24; Br82 3.90 3.68 16.36", "the surface after the step": "Si33 -0.02 5.45 12.42; Si36 2.66 2.61 12.07; Si41 4.23 6.90 13.94; Si48 1.40 3.93 13.51; Si49 2.97 6.76 16.02; Si56 0.58 2.25 14.93; Br73 1.02 5.65 15.87; Br81 3.30 6.58 18.22; Br82 4.13 3.94 16.50; F83 2.66 8.34 15.91; F84 2.80 4.70 13.90"}, "notes_on_the_results": {"doubts": ["The layer is crowded, with a Br of the reacting atom 3.16 Å from another atom's, and the energies include that strain or its relief.", "By the surface after the step, Si49–Br82 parted too. The equation doesn't show that, and the energies include it.", "Before the step Br82 bridges the reacting atom and another, which the site's formula doesn't show."]}, "run_times": ["search for the lowest product with the learned potential PET-MAD and D3(BJ), 2 runs (82 to 84 atoms): 179 to 259 s each on 16 vCPUs (AMD EPYC).", "relaxations with the learned potential PET-MAD and D3(BJ) (82 atoms): 202 s on 8 vCPUs (AMD EPYC).", "search for the step's paths with the learned potential PET-MAD and D3(BJ), 2 runs (84 atoms): 3,341 to 4,158 s each on 16 vCPUs (AMD EPYC).", "starts for a second search with the learned potential PET-MAD and D3(BJ), 2 runs (84 atoms): 161 to 182 s each on 8 vCPUs (AMD EPYC, Intel Xeon).", "searches for saddles and their ends with a learned potential, and not DFT, 2 runs (84 atoms): 47 to 152 s each on one shared H100.", "single points of a molecule or a capped cluster in HSE06-D3(BJ), ωB97M-V, r²SCAN+rVV10, in a triple-zeta basis, in PySCF, 3 runs (30 to 32 atoms): 264 to 570 s each on 32 vCPUs (AMD EPYC, Intel Xeon).", "single points of a molecule or a capped cluster in HSE06-D3(BJ), ωB97M-V, r²SCAN+rVV10, in a triple-zeta basis, in PySCF (2 atoms): 13 s on 8 vCPUs (AMD EPYC).", "search for open lines to the bond with the learned potential PET-MAD and D3(BJ) (84 atoms): 567 s on 16 vCPUs (AMD EPYC).", "search for an intact product with the learned potential PET-MAD and D3(BJ) (84 atoms): 276 s on 16 vCPUs (Intel Xeon)."]}